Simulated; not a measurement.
{"conductor": "Rh (fcc)", "boundary": "Σ17 (410)[001] symmetric tilt boundary", "disorientation_deg": 28.1, "series": ["The resistance of grain boundaries in Rh (fcc): symmetric tilt about [001]", "The resistance of the Σ17 (410)[001] symmetric tilt boundary in cubic conductors"], "method": "Landauer transmission at zero bias between two semi-infinite perfect crystals, from plane-wave PAW DFT in our DFT code, in r²SCAN, PBEsol and LAK (the meta-GGA of Lebeda, Aschebrock and Kümmel), all on one structure. The junction's potential comes from a slab of 107 atoms, with about 15 Å or more of each crystal, k-points that span 38 Å or more, a Gaussian smearing of 0.1 eV and no search for lower electronic states. The program then solved that slab again with Fermi–Dirac occupations at 300 K, on k-points that it chose for an error of 1% in the resistance (171 inequivalent ones in r²SCAN, where the table of runs counts the first run's). Each crystal's potential comes from a bulk run of its own. The plane waves fade out smoothly around 450 eV in r²SCAN, 360 eV in PBEsol and 570 eV in LAK. The conductance per area, G, is averaged over the electrons' energies at 300 K, with the atoms at rest, and is summed over 293 inequivalent k-points in r²SCAN, which the program refined. With G₁ and G₂ the perfect crystals' ballistic conductances, the specific resistance is 1/G − (1/G₁ + 1/G₂)/2, a formula that takes the arriving electrons' directions to be randomised. 1 fΩ m² is 10⁻¹⁵ Ω m².", "structure_found_by": "The clean boundary is flat, ordered and at 0 K. 2,887 trials on interatomic potentials, ranked by the learned potential PET-MAD, proposed its forms. r²SCAN relaxed the best in a periodic bicrystal, whose boundaries are about 13 Å apart, and this is the lowest that ended soundly, or the simplest that ties with it. It was then set between two perfect crystals at r²SCAN's lattice, which were held at the offset of that bicrystal's grains, and r²SCAN relaxed the 19 Å between them again, in a slab with about 7 Å or more of each.", "tests": "On 15 ordered grain boundaries in 11 conductors, 25 Å of each crystal in the slab changed the resistance by at most 0.5%. Relaxing a region about 10 Å thicker around each of those boundaries changed its resistance by at most 2%. As a second code, SIESTA with TBtrans repeated 200 of our smaller ordered boundaries in PBEsol, on the same structures and by the same formula. Of those, 95 had a guest, and 183 were drawn at random. It gave no result on 2 more. Our DFT code's whole resistance differed from SIESTA's by a median 1.3%, and by at most 20%.", "lab_check": "This method missed its lab check. As a share of what measured polycrystals show for each boundary crossed, which is itself uncertain by up to twofold, the median resistance of clean coincidence boundaries was about 90% in Al, 20% in Cu and 20% in Ni. Against less certain measurements it was about 50% in Au and 80% in Mo. Aluminium's coherent twin resisted 9 times as much as in its one measurement, in each of two programs. Earlier studies by this method missed too, as real boundaries in bulk metals resisted more than the calculated ones.", "doubts": ["Some of these results are doubtful; see the notes after them."], "results": {"r²SCAN": {"specific_resistance_fOhm_m2": 0.406, "conductance_per_fOhm_m2": 1.208, "perfect_crystal's_ballistic_conductance_per_fOhm_m2": 2.37, "percent_of_channels_reflected": 49.0, "program's_estimate_of_the_k_sum's_error_in_the_conductance_percent": 0.8}, "PBEsol": {"specific_resistance_fOhm_m2": 0.414, "conductance_per_fOhm_m2": 1.191, "perfect_crystal's_ballistic_conductance_per_fOhm_m2": 2.35, "percent_of_channels_reflected": 49.4, "program's_estimate_of_the_k_sum's_error_in_the_conductance_percent": 0.8}, "LAK": {"specific_resistance_fOhm_m2": 0.393, "conductance_per_fOhm_m2": 1.232, "perfect_crystal's_ballistic_conductance_per_fOhm_m2": 2.39, "percent_of_channels_reflected": 48.4, "program's_estimate_of_the_k_sum's_error_in_the_conductance_percent": 0.9}}, "range_across_methods_as_percent_of_their_mean": 5.3, "resistivity_that_one_such_boundary_across_a_line_every_10_nm_would_add_uOhm_cm": {"r²SCAN": 4.06, "PBEsol": 4.14, "LAK": 3.93}, "copper_calculated_likewise": {"boundary": "Σ17 (410)[001] symmetric tilt boundary", "specific_resistance_fOhm_m2": {"r²SCAN": 0.127, "PBEsol": 0.126, "LAK": 0.132}, "this_boundary's_over_that": {"r²SCAN": 3.2, "PBEsol": 3.3, "LAK": 3.0}}, "the_boundary": {"about": "In r²SCAN, for the clean boundary in the periodic bicrystal. A bond joins atoms within 3.24 Å. An atom is disturbed if its neighbours lie, as a root mean square, over a tenth of the shortest bond from their places in either grain.", "lattice_constants_A": [3.801, 3.801, 3.801], "energy_J_m2": 1.667, "excess_volume_A3_per_A2": 0.33, "repeat's_area_A2": 29.8, "the_boundary's_plane_is": "no mirror or glide plane", "disturbed_atoms_per_nm2": 33.6, "net_bonds_missing_per_nm2": 23.5, "shortest_distances_A": {"bicrystal": {"Rh–Rh": 2.42}, "bulk": {"Rh–Rh": 2.69}}}, "its_electrons": {"method": "r²SCAN", "percent_reflected_at_0.15_eV_below_the_Fermi_level_at_it_and_0.15_eV_above": [50, 49, 48], "least_and_most_Bader_charge_e": {"between_the_crystals": {"Rh": [-0.04, 0.02]}, "in_the_lower_crystal": {"Rh": 0.0}}}, "structure": {"repeat_in_the_plane_A": [[3.8006, 0.0, 0.0], [1.9003, 7.8352, 0.0]], "lower_crystal": {"fills_the_heights_below_A": 2.99, "vectors_A": [[-3.8006, 0.0, 0.0], [-1.9003, -7.8352, 0.0], [-1.9003, -1.8436, 0.4609]], "atoms_A": [["Rh", 1.9, 3.046, 6.447]]}, "atoms_between_A": [["Rh", 3.801, 0.276, 3.231], ["Rh", 3.801, 6.272, 3.682], ["Rh", 1.9, 4.426, 4.141], ["Rh", 3.801, 2.585, 4.602], ["Rh", 1.9, 0.74, 5.064], ["Rh", 1.9, 6.723, 5.527], ["Rh", 3.801, 4.886, 5.976], ["Rh", 1.9, 3.051, 6.463], ["Rh", 3.801, 1.202, 6.894], ["Rh", 3.801, 7.181, 7.357], ["Rh", 1.9, 5.345, 7.85], ["Rh", 3.801, 3.512, 8.305], ["Rh", 1.9, 1.679, 8.735], ["Rh", 1.9, 7.683, 9.167], ["Rh", 3.801, 5.787, 9.668], ["Rh", 1.9, 3.943, 10.226], ["Rh", 3.801, 2.193, 10.611], ["Rh", 1.9, 0.252, 10.963], ["Rh", 1.9, 6.244, 11.37], ["Rh", 3.801, 4.515, 12.267], ["Rh", 3.801, 0.67, 12.612], ["Rh", 1.9, 2.516, 12.637], ["Rh", 1.9, 6.035, 13.786], ["Rh", 1.9, 0.132, 14.222], ["Rh", 3.801, 2.119, 14.624], ["Rh", 1.9, 3.846, 15.069], ["Rh", 3.801, 5.69, 15.529], ["Rh", 1.9, 7.561, 16.016], ["Rh", 1.9, 1.561, 16.471], ["Rh", 3.801, 3.415, 16.919], ["Rh", 1.9, 5.26, 17.374], ["Rh", 3.801, 7.077, 17.858], ["Rh", 3.801, 1.091, 18.309], ["Rh", 1.9, 2.949, 18.741], ["Rh", 3.801, 4.785, 19.24], ["Rh", 1.9, 6.624, 19.692], ["Rh", 1.9, 0.636, 20.141], ["Rh", 3.801, 2.48, 20.607], ["Rh", 1.9, 4.322, 21.067], ["Rh", 3.801, 6.171, 21.531], ["Rh", 3.801, 0.178, 21.982]], "upper_crystal": {"fills_the_heights_above_A": 22.221, "vectors_A": [[3.8006, 0.0, 0.0], [1.9003, 7.8352, 0.0], [1.9003, 1.8436, 0.4609]], "atoms_A": [["Rh", 3.801, 4.789, 19.225]]}}, "notes_on_the_results": {"doubts": ["In the transmission's longer slab r²SCAN leaves a force of 0.12 eV/Å on a relaxed atom."]}, "run_times": ["r²SCAN relaxation between two leads, in our DFT code (71 atoms): 14 s on one H200.", "r²SCAN transmission in our DFT code (107 atoms): 248 s on one H200.", "PBEsol transmission in our DFT code (107 atoms): 218 s on one H200.", "LAK transmission in our DFT code (107 atoms): 332 s on one H200."]}